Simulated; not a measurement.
{"formula": "MoO3", "space_group": "P-1", "property": "large polarons", "method": {"name": "r²SCAN, by Fröhlich's model and Feynman's solution of it, from the band masses, the Born charges and the vibrations at Γ", "program": "dft", "known_error": "In our tests on six simple semiconductors and halides, the electrons' coupling lay within 20% of the value that follows from measurements in five (listed by Devreese, arXiv:cond-mat/0004497) and was half of it in CuCl (whose measured phonon we took from memory), and holes, edges of d or f bands and compounds of Pb, Bi or Po weren't tested."}, "notes": ["Masses are in electron masses, at the polar phonons' energy from each band edge, and α is the Fröhlich coupling. The model leaves out short-range forces, which can trap a carrier whatever its α.", "The remaining notes are on the crystal's structure and ground state.", "The gap in r²SCAN is typically 20 to 30% too narrow, by our tests."], "values": {"electron_frohlich_coupling": null, "electron_polaron_binding_meV": null, "electron_polaron_mass_m_e": null, "hole_frohlich_coupling": 3.61, "hole_polaron_binding_meV": 304, "hole_polaron_mass_m_e": 9.6, "mean_longitudinal_polar_phonon_meV": 80}, "structure": {"cell": {"a": 7.243, "b": 7.555, "c": 7.821, "alpha": 88.72, "beta": 88.91, "gamma": 88.82}, "sites": [["Mo", "2i", 0.2589, 0.0384, 0.288], ["Mo", "2i", 0.2493, 0.5331, 0.7085], ["Mo", "2i", 0.2508, 0.5419, 0.2129], ["Mo", "2i", 0.241, 0.0296, 0.7925], ["O", "2i", 0.0009, 0.9649, 0.7881], ["O", "2i", 0.0023, 0.4635, 0.2842], ["O", "2i", 0.2072, 0.0506, 0.5031], ["O", "2i", 0.2109, 0.5518, 0.9967], ["O", "2i", 0.2141, 0.2599, 0.7871], ["O", "2i", 0.2102, 0.7604, 0.2763], ["O", "2i", 0.2872, 0.2598, 0.224], ["O", "2i", 0.2891, 0.7605, 0.7133], ["O", "2i", 0.2889, 0.4838, 0.4968], ["O", "2i", 0.2917, 0.9825, 0.0032], ["O", "2i", 0.4975, 0.4634, 0.7884], ["O", "2i", 0.4993, 0.9641, 0.2924]], "relaxed_in": "r²SCAN", "starting_structure": "a guess, made by putting other elements into another crystal's structure, and relaxing or resizing it with learned potentials"}, "ground_state": {"method": "r²SCAN", "program": "dft", "energy_above_hull_meV_per_atom": 0, "magnetic_order": "none"}, "notes_on_the_results": {"notes": ["ε∞ is 5.40 and ε₀ is 27.6, and 1/ε∞ − 1/ε₀, as a mean over directions, is 0.138. The longitudinal polar modes that screen most lie between 36 and 122 meV. One mean stands for them only roughly.", "Electrons, at Γ: the conductivity mass is 0.84, and α uses ⟨√m⟩² = 1.3, over 2 bands. Summed over the polar modes, α is 2.07, and with a mean phonon of 80 meV the length √(ħ/2mω) is 6.1 Å. The polaron is bound by 170 meV, and its mass is 1.6. With the band's anisotropy, the coupling adds to the polaron's mass, to first order, as α = 2.98 would in a round band. The bands' mixing, which is left out, would make the polaron heavier. By direction and band, the masses run from about 0.32 to 140 or more, so one mass stands for them only roughly. Many carriers would lie further from the edge than the band was followed, so the conductivity mass and the polaron's mass are rough. The band is no ellipsoid, and by a rough estimate its warping could change the polaron's mass by over a fifth. None of these numbers for the electrons counts as a value, since in some directions their band turns back short of the energy at which its mass is fitted, so that the fitted masses jump from one direction to the next.", "Holes, at Γ: the conductivity mass is 3.0, and α uses ⟨√m⟩² = 3.8. Summed over the polar modes, α is 3.61, and with a mean phonon of 80 meV the length √(ħ/2mω) is 3.6 Å. The polaron is bound by 304 meV, and its mass is 9.6. With the band's anisotropy, the coupling adds to the polaron's mass, to first order, as α = 4.93 would in a round band. By direction and band, the masses run from about 1.2 to 30 or more, so one mass stands for them only roughly. So heavy a carrier, with so short a length, may really be a small polaron, which this model doesn't describe. Many carriers would lie further from the edge than the band was followed, so the conductivity mass and the polaron's mass are rough.", "Each band within 0.12 eV of an edge is calculated out to 0.4 Å⁻¹ from it, and interpolated smoothly between the calculated directions. The conductivity mass is from the carriers' mean squared speed in those bands, by Boltzmann's weights. Their kT is set to two fifths of the phonons' energy, so that a parabolic band's current would be carried at that energy.", "For the coupling and the range of masses, a band is taken as a parabola in each direction, which understates α and the polaron's mass where it flattens further out. Where it doesn't reach the phonons' energy, the parabola is fitted where it comes nearest to that, and is rough. In the coupling, a split-off band counts by its Boltzmann factor at 300 K, or is left out if it's over 0.04 eV away and flat in some direction. A polaron's mass is the conductivity mass times the factor that Feynman's whole solution gives for the ellipsoid that best fits its band."]}, "run_times": {"this_property": ["r²SCAN DFPT Γ-point phonons, permittivity and Born charges with their ground state (32 atoms, 36 k-points, further k-points of its own for the field's response): 1.7 min on 16 vCPUs (AMD EPYC).", "r²SCAN single point with band energies (32 atoms, 24 k-points, bands at 189 k-points): 23 s on 16 vCPUs (AMD EPYC).", "r²SCAN single point with band energies (32 atoms, 24 k-points, bands at 190 k-points): 40 s on 16 vCPUs (Intel Xeon).", "Together these used 44 vCPU-minutes."]}}